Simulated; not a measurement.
{"formula": "In3GaAs4", "space_group": "P-43m", "property": "point defect", "of": {"defect": "Ga on In's site"}, "method": {"name": "r²SCAN+rVV10 supercell at one k-point, searched from several starting structures in PBEsol, corrected for its size, and set against HSE06's band edges", "program": "VASP 6.6.1, with our DFT code for the band edges and the permittivity, and pydefect 0.10.1 for the correction", "known_error": "This sort of defect wasn't checked systematically, but donors' levels deeper than 0.1 eV were 0.4 eV from measured ones on average, and anion vacancies' 0.6 eV; formation energies were 0.5 eV off for Schottky and Frenkel pairs, nearly all in halides, and a like calculation of neutral oxygen vacancies was 0.8 eV off."}, "notes": ["Charges from +2 to −2 were calculated, in a supercell of 48 atoms whose images lie 10.3 Å apart. There, at one mean-value k-point, away from Γ, VASP relaxed 13 defect structures with PBEsol, and then, with r²SCAN+rVV10, the best at each charge that the defect held. A relaxation stops, often at its first step in the second functional, once it is predicted to gain under 4 meV more in the first or 8 meV in the second, and that gain is counted. One that runs out of steps may have up to 50 meV left. The size correction (after Kumagai and Oba) uses a static permittivity of 14.5, from our DFT code's perturbation theory with r²SCAN. That functional gives this crystal a direct gap of only 0.28 eV, so the permittivity is a rough one, from a coarse k-mesh that avoids the points of high symmetry.", "An electron that might trap itself beside it wasn't sought. Only the nearest neighbours are listed, so longer bonds may be left out."], "caution": "Some of these results are doubtful; see the notes after them.", "structure": {"cell": {"a": 5.973}, "sites": [["In", "3c", 0, 0.5, 0.5], ["Ga", "1a", 0, 0, 0], ["As", "4e", 0.2395, 0.2395, 0.2395]], "relaxed_in": "r²SCAN+rVV10", "starting_structure": "an ordered model of a disordered alloy, made by putting other elements into a structure from the Materials Project or the Crystallography Open Database and relaxing it with the learned potential PET-OMat"}, "values": {"host_band_gap_eV": 0.58, "stable_charges": [0], "transition_levels": [], "formation_energy_with_fermi_level_at_valence_band_top_eV": {"0": 0.07}, "formation_energy_with_fermi_level_in_mid_gap_eV": 0.07, "growth_for_these_energies": {"favours_the_defect": "most", "chemical_potentials_from_elements_at_0_K_eV": {"Ga": -0.16, "In": 0.0}, "in_equilibrium_with": ["the phases into which the crystal would decompose, in its place", "solid GaAs from the Materials Project"]}}, "ground_state": {"method": "r²SCAN+rVV10", "program": "our DFT code", "energy_above_hull_meV_per_atom": 15, "magnetic_order": "none"}, "notes_on_the_results": {"notes": ["Aligned by the mean electrostatic potential, HSE06's valence-band top lies 0.14 eV below r²SCAN+rVV10's, and its conduction-band bottom 0.18 eV above r²SCAN+rVV10's, whose gap is 0.26 eV with the supercell's settings. Unless it is said below, a deep level stays put while those edges move, so its depth changes by that edge's shift.", "The defect is neutral at every Fermi level, with no level in the gap.", "At a charge of 0, it has 4 As at 2.48 Å, where In had 4 As at 2.62 Å.", "These energies put the crystal 15 meV per atom above its competing phases of other formulas, which is within the functional's error, so it is taken as level with them, which narrows the chemical potentials' range or fixes them.", "With the Fermi level at the valence-band top, the formation energy is 2.06 eV at a charge of +2. By these runs that charge is never stable, and in a larger cell the defect may not keep it.", "The remaining notes are on the crystal's structure and ground state.", "In r²SCAN+rVV10, a gap as narrow as this crystal's is often half the real one, or less."]}, "run_times": {"this_property": ["Our DFT code, r²SCAN single point, 2 runs (8 atoms): 9 s (54 k-points) and 15 s (256 k-points) on 4 vCPUs (Intel Xeon).", "Our DFT code, r²SCAN single point with band energies, 4 runs (8 atoms): from 9 s (5×5×5 k-mesh, bands at 4 k-points) to 16 s (108 k-points, bands at 51 k-points) on 4 vCPUs, summing to 47 s.", "Our DFT code, HSE06 single point with band energies, 2 runs (8 atoms, 5×5×5 k-mesh): 37 s (bands at 1 k-point) and 44 s (bands at 3 k-points) on 16 vCPUs (AMD EPYC).", "Our DFT code, r²SCAN DFPT permittivity and Born charges with their ground state (8 atoms, 54 k-points): 3.3 min on 4 vCPUs (Intel Xeon).", "Our DFT code, r²SCAN DFPT Γ-point phonons with their ground state (8 atoms, 54 k-points): 17 min on 4 vCPUs (Intel Xeon).", "pydefect, finite-size charge corrections, 13 runs: 2 to 4 s each on 4 vCPUs (Intel Xeon), summing to 28 s.", "Its runs, timed or not, include those on the perfect crystal, and any on an element, but not those behind its hull of competing phases."]}}